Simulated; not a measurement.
{"material": "Li in Au", "family": "solutes and stacking faults in silver and gold", "design": {"metal": "Au", "solute": "Li"}, "subject": "A solute's effect on the intrinsic stacking fault of an fcc metal", "method": "The DFT code: r²SCAN with PAW at 420 eV and Gaussian smearing of 0.2 eV, extrapolated to none. Periodic stacks of six close-packed layers of four atoms, with and without an intrinsic fault, have their atoms relaxed in a fixed cell, on a mesh of 15×15×5 k-points, or 17×17×6 in Cu. A solute's volume comes from the stress in a cube of 108 atoms, which the learned potential PET-OMat relaxes first. It has 6×6×6 k-points, or 3×3×3 where a solute off centre leaves too little symmetry, which moved three solutes' volumes by 0.3 to 0.8 Å³. Solutes from Ti to Co, Nb to Ru and Ta to Os are given a starting spin. If PET-OMat finds that a rattle lowers any stack with the solute, all four start from its rattled minima. Those stacks, and the ones with spin in Ag or Au, have 11×11×4 k-points, or 13×13×5 in Cu.", "check_against_measurements": {"summary": "Six pure metals' faults were compared with the medians of electron microscopy's values (among them Cockayne 1971, Stobbs 1971, Jenkins 1972, Carter 1977, Mills 1989 and Balk 2001), and the ratio between two of them was about 30% off. Five solutes' slopes were 1.6 mJ/m² off for each at.%, against 2.7 for predicting no change: Sn in Ag (Ruff 1967), and in Cu, where ours were all steeper, Al (Carter 1977 and others), Mn (Phil. Mag. A 56, 161, 1987), Zn (Howie 1961) and Ge (J. Phys. Soc. Japan 18 Suppl. II, 118, 1963), the last two being single alloys of 8 to 10 at.% that we set against other studies' pure Cu. A sixth, Mg in Al (Kritzinger 1967), whose measured change is within its own error, was missed by 36. Those slopes took the pure metal as the zero. After tests in thicker stacks the third layer replaced it, and the same five are then 0.95 mJ/m² off, which is no fresh test. Differences between solutes were tested only within Cu, while nothing checks a solute in Au or the added volume.", "properties": {"slope of the stacking-fault energy": {"bar": "missed, with an error of 1.6 mJ/m² on five solutes in Cu and Ag, which is just at the bar and beats the 2.7 of predicting no change, though counting an imprecise measurement in Al would make both about 15, and the slope's zero has since been changed", "least_change_taken_as_resolved": "2.4 mJ/m² per at.%"}}}, "limits": "All is at 0 K. The solute takes the place of a metal atom and lies at random, so it doesn't gather at the fault, and whether it would dissolve or precipitate isn't tested. Each solute has six images of itself two bond lengths away in its layer, with their spins parallel. The third layer is the slope's zero, which leaves out whatever the solute does from afar, as by swelling the lattice. For six solutes in Cu, five of them picked since their third layer lay far from the pure metal's value, stacks of twelve layers gave slopes within 1.0 mJ/m² of these with their own farthest layer as the zero, and within 2.6 with the pure metal as the zero. All four slopes that were checked in Cu were 0.4 to 1.2 mJ/m² too negative, so the sign of a slope smaller than that is unsure. A solute with spin starts from one state in each cell, and no lower one is sought. In the DFT code, another start lowered the unrelaxed stack with the solute beside the fault by 0.04 to 0.06 eV for Ti in Ag, by 0.02 for V in Au, and by under 0.01 for six other pairs. There 0.01 eV is 0.4 mJ/m² in the slope, so the sign of Ti's in Ag is unsure.", "values": [{"property": "volume that one dissolved atom adds", "value": -3.859, "unit": "Å³"}, {"property": "stacking-fault energy of the pure metal", "value": 32.428, "unit": "mJ/m²"}, {"property": "slope of the stacking-fault energy", "value": 0.911, "unit": "mJ/m² per at.%"}], "report": "Au is fcc here, with a = 4.124 Å and a bulk modulus of 153 GPa.\nIn the grain, Li (in place of one Au, 12 neighbours at 2.87 Å and the next at 4.11) changes the volume by -3.86 Å³, or -22% of one Au atom's. The learned potential PET-OMat relaxed that cell, and r²SCAN's forces on it were too small to ask for a further step.\nAt 0 K, the intrinsic stacking fault of pure Au costs 32.4 mJ/m². With Li as a quarter of the first, second or third layer from the fault, it costs 40.2, 31.3 or 30.1. In so thin a stack the solute's images can shift all three alike, so the third is taken as the zero. A random solution has the first two's differences from it on both sides of the fault, so each at.% changes the fault's energy by +0.91 mJ/m².", "cells": [{"cell": "clean grain", "dft_version": "0.2.0", "k_mesh": [6, 6, 6], "energy_eV": -1421658.4147126144, "stress_GPa": [[-0.0061, 0.0, 0.0], [0.0, -0.0061, 0.0], [0.0, 0.0, -0.0061]], "total_site_moment_bohr_magnetons": 0.0, "start_made_by": "the ideal lattice", "start_angstrom": {"symbols": ["Au", "Au", "Au", "Au", "Au", "Au", "Au", "Au", "Au", "Au", "Au", "Au", "Au", "Au", "Au", "Au", "Au", "Au", "Au", "Au", "Au", "Au", "Au", "Au", "Au", "Au", "Au", "Au", "Au", "Au", "Au", "Au", "Au", "Au", "Au", "Au", "Au", "Au", "Au", "Au", "Au", "Au", "Au", "Au", "Au", "Au", "Au", "Au", "Au", "Au", "Au", "Au", "Au", "Au", "Au", "Au", "Au", "Au", "Au", "Au", "Au", "Au", "Au", "Au", "Au", "Au", "Au", "Au", "Au", "Au", "Au", "Au", "Au", "Au", "Au", "Au", "Au", "Au", "Au", "Au", "Au", "Au", "Au", "Au", "Au", "Au", "Au", "Au", "Au", "Au", "Au", "Au", "Au", "Au", "Au", "Au", "Au", "Au", "Au", "Au", "Au", "Au", "Au", "Au", "Au", "Au", "Au", "Au"], "cell": [[12.3729, 0.0, 0.0], [0.0, 12.3729, 0.0], [0.0, 0.0, 12.3729]], "positions": [[0.0, 0.0, 0.0], [0.0, 2.06215, 2.06215], [2.06215, 0.0, 2.06215], [2.06215, 2.06215, 0.0], [0.0, 0.0, 4.1243], [0.0, 2.06215, 6.18645], [2.06215, 0.0, 6.18645], [2.06215, 2.06215, 4.1243], [0.0, 0.0, 8.2486], [0.0, 2.06215, 10.31075], [2.06215, 0.0, 10.31075], [2.06215, 2.06215, 8.2486], [0.0, 4.1243, 0.0], [0.0, 6.18645, 2.06215], [2.06215, 4.1243, 2.06215], [2.06215, 6.18645, 0.0], [0.0, 4.1243, 4.1243], [0.0, 6.18645, 6.18645], [2.06215, 4.1243, 6.18645], [2.06215, 6.18645, 4.1243], [0.0, 4.1243, 8.2486], [0.0, 6.18645, 10.31075], [2.06215, 4.1243, 10.31075], [2.06215, 6.18645, 8.2486], [0.0, 8.2486, 0.0], [0.0, 10.31075, 2.06215], [2.06215, 8.2486, 2.06215], [2.06215, 10.31075, 0.0], [0.0, 8.2486, 4.1243], [0.0, 10.31075, 6.18645], [2.06215, 8.2486, 6.18645], [2.06215, 10.31075, 4.1243], [0.0, 8.2486, 8.2486], [0.0, 10.31075, 10.31075], [2.06215, 8.2486, 10.31075], [2.06215, 10.31075, 8.2486], [4.1243, 0.0, 0.0], [4.1243, 2.06215, 2.06215], [6.18645, 0.0, 2.06215], [6.18645, 2.06215, 0.0], [4.1243, 0.0, 4.1243], [4.1243, 2.06215, 6.18645], [6.18645, 0.0, 6.18645], [6.18645, 2.06215, 4.1243], [4.1243, 0.0, 8.2486], [4.1243, 2.06215, 10.31075], [6.18645, 0.0, 10.31075], [6.18645, 2.06215, 8.2486], [4.1243, 4.1243, 0.0], [4.1243, 6.18645, 2.06215], [6.18645, 4.1243, 2.06215], [6.18645, 6.18645, 0.0], [4.1243, 4.1243, 4.1243], [4.1243, 6.18645, 6.18645], [6.18645, 4.1243, 6.18645], [6.18645, 6.18645, 4.1243], [4.1243, 4.1243, 8.2486], [4.1243, 6.18645, 10.31075], [6.18645, 4.1243, 10.31075], [6.18645, 6.18645, 8.2486], [4.1243, 8.2486, 0.0], [4.1243, 10.31075, 2.06215], [6.18645, 8.2486, 2.06215], [6.18645, 10.31075, 0.0], [4.1243, 8.2486, 4.1243], [4.1243, 10.31075, 6.18645], [6.18645, 8.2486, 6.18645], [6.18645, 10.31075, 4.1243], [4.1243, 8.2486, 8.2486], [4.1243, 10.31075, 10.31075], [6.18645, 8.2486, 10.31075], [6.18645, 10.31075, 8.2486], [8.2486, 0.0, 0.0], [8.2486, 2.06215, 2.06215], [10.31075, 0.0, 2.06215], [10.31075, 2.06215, 0.0], [8.2486, 0.0, 4.1243], [8.2486, 2.06215, 6.18645], [10.31075, 0.0, 6.18645], [10.31075, 2.06215, 4.1243], [8.2486, 0.0, 8.2486], [8.2486, 2.06215, 10.31075], [10.31075, 0.0, 10.31075], [10.31075, 2.06215, 8.2486], [8.2486, 4.1243, 0.0], [8.2486, 6.18645, 2.06215], [10.31075, 4.1243, 2.06215], [10.31075, 6.18645, 0.0], [8.2486, 4.1243, 4.1243], [8.2486, 6.18645, 6.18645], [10.31075, 4.1243, 6.18645], [10.31075, 6.18645, 4.1243], [8.2486, 4.1243, 8.2486], [8.2486, 6.18645, 10.31075], [10.31075, 4.1243, 10.31075], [10.31075, 6.18645, 8.2486], [8.2486, 8.2486, 0.0], [8.2486, 10.31075, 2.06215], [10.31075, 8.2486, 2.06215], [10.31075, 10.31075, 0.0], [8.2486, 8.2486, 4.1243], [8.2486, 10.31075, 6.18645], [10.31075, 8.2486, 6.18645], [10.31075, 10.31075, 4.1243], [8.2486, 8.2486, 8.2486], [8.2486, 10.31075, 10.31075], [10.31075, 8.2486, 10.31075], [10.31075, 10.31075, 8.2486]]}, "relaxed_by_dft_angstrom": {"symbols": ["Au", "Au", "Au", "Au", "Au", "Au", "Au", "Au", "Au", "Au", "Au", "Au", "Au", "Au", "Au", "Au", "Au", "Au", "Au", "Au", "Au", "Au", "Au", "Au", "Au", "Au", "Au", "Au", "Au", "Au", "Au", "Au", "Au", "Au", "Au", "Au", "Au", "Au", "Au", "Au", "Au", "Au", "Au", "Au", "Au", "Au", "Au", "Au", "Au", "Au", "Au", "Au", "Au", "Au", "Au", "Au", "Au", "Au", "Au", "Au", "Au", "Au", "Au", "Au", "Au", "Au", "Au", "Au", "Au", "Au", "Au", "Au", "Au", "Au", "Au", "Au", "Au", "Au", "Au", "Au", "Au", "Au", "Au", "Au", "Au", "Au", "Au", "Au", "Au", "Au", "Au", "Au", "Au", "Au", "Au", "Au", "Au", "Au", "Au", "Au", "Au", "Au", "Au", "Au", "Au", "Au", "Au", "Au"], "cell": [[12.3729, 0.0, 0.0], [0.0, 12.3729, 0.0], [0.0, 0.0, 12.3729]], "positions": [[0.0, 0.0, 0.0], [0.0, 2.06215, 2.06215], [2.06215, 0.0, 2.06215], [2.06215, 2.06215, 0.0], [0.0, 0.0, 4.1243], [0.0, 2.06215, 6.18645], [2.06215, 0.0, 6.18645], [2.06215, 2.06215, 4.1243], [0.0, 0.0, 8.2486], [0.0, 2.06215, 10.31075], [2.06215, 0.0, 10.31075], [2.06215, 2.06215, 8.2486], [0.0, 4.1243, 0.0], [0.0, 6.18645, 2.06215], [2.06215, 4.1243, 2.06215], [2.06215, 6.18645, 0.0], [0.0, 4.1243, 4.1243], [0.0, 6.18645, 6.18645], [2.06215, 4.1243, 6.18645], [2.06215, 6.18645, 4.1243], [0.0, 4.1243, 8.2486], [0.0, 6.18645, 10.31075], [2.06215, 4.1243, 10.31075], [2.06215, 6.18645, 8.2486], [0.0, 8.2486, 0.0], [0.0, 10.31075, 2.06215], [2.06215, 8.2486, 2.06215], [2.06215, 10.31075, 0.0], [0.0, 8.2486, 4.1243], [0.0, 10.31075, 6.18645], [2.06215, 8.2486, 6.18645], [2.06215, 10.31075, 4.1243], [0.0, 8.2486, 8.2486], [0.0, 10.31075, 10.31075], [2.06215, 8.2486, 10.31075], [2.06215, 10.31075, 8.2486], [4.1243, 0.0, 0.0], [4.1243, 2.06215, 2.06215], [6.18645, 0.0, 2.06215], [6.18645, 2.06215, 0.0], [4.1243, 0.0, 4.1243], [4.1243, 2.06215, 6.18645], [6.18645, 0.0, 6.18645], [6.18645, 2.06215, 4.1243], [4.1243, 0.0, 8.2486], [4.1243, 2.06215, 10.31075], [6.18645, 0.0, 10.31075], [6.18645, 2.06215, 8.2486], [4.1243, 4.1243, 0.0], [4.1243, 6.18645, 2.06215], [6.18645, 4.1243, 2.06215], [6.18645, 6.18645, 0.0], [4.1243, 4.1243, 4.1243], [4.1243, 6.18645, 6.18645], [6.18645, 4.1243, 6.18645], [6.18645, 6.18645, 4.1243], [4.1243, 4.1243, 8.2486], [4.1243, 6.18645, 10.31075], [6.18645, 4.1243, 10.31075], [6.18645, 6.18645, 8.2486], [4.1243, 8.2486, 0.0], [4.1243, 10.31075, 2.06215], [6.18645, 8.2486, 2.06215], [6.18645, 10.31075, 0.0], [4.1243, 8.2486, 4.1243], [4.1243, 10.31075, 6.18645], [6.18645, 8.2486, 6.18645], [6.18645, 10.31075, 4.1243], [4.1243, 8.2486, 8.2486], [4.1243, 10.31075, 10.31075], [6.18645, 8.2486, 10.31075], [6.18645, 10.31075, 8.2486], [8.2486, 0.0, 0.0], [8.2486, 2.06215, 2.06215], [10.31075, 0.0, 2.06215], [10.31075, 2.06215, 0.0], [8.2486, 0.0, 4.1243], [8.2486, 2.06215, 6.18645], [10.31075, 0.0, 6.18645], [10.31075, 2.06215, 4.1243], [8.2486, 0.0, 8.2486], [8.2486, 2.06215, 10.31075], [10.31075, 0.0, 10.31075], [10.31075, 2.06215, 8.2486], [8.2486, 4.1243, 0.0], [8.2486, 6.18645, 2.06215], [10.31075, 4.1243, 2.06215], [10.31075, 6.18645, 0.0], [8.2486, 4.1243, 4.1243], [8.2486, 6.18645, 6.18645], [10.31075, 4.1243, 6.18645], [10.31075, 6.18645, 4.1243], [8.2486, 4.1243, 8.2486], [8.2486, 6.18645, 10.31075], [10.31075, 4.1243, 10.31075], [10.31075, 6.18645, 8.2486], [8.2486, 8.2486, 0.0], [8.2486, 10.31075, 2.06215], [10.31075, 8.2486, 2.06215], [10.31075, 10.31075, 0.0], [8.2486, 8.2486, 4.1243], [8.2486, 10.31075, 6.18645], [10.31075, 8.2486, 6.18645], [10.31075, 10.31075, 4.1243], [8.2486, 8.2486, 8.2486], [8.2486, 10.31075, 10.31075], [10.31075, 8.2486, 10.31075], [10.31075, 10.31075, 8.2486]]}}, {"cell": "grain with one Li", "site": "in place of one Au, 12 neighbours at 2.87 Å and the next at 4.11", "energy_from_the_grain_eV": 0.0, "k_mesh": [6, 6, 6], "energy_eV": -1408701.4370850222, "stress_GPa": [[0.3052, -0.0, -0.0], [-0.0, 0.3052, -0.0], [-0.0, -0.0, 0.3052]], "total_site_moment_bohr_magnetons": 0.0, "start_made_by": "relaxation in the learned potential PET-OMat", "start_angstrom": {"symbols": ["Li", "Au", "Au", "Au", "Au", "Au", "Au", "Au", "Au", "Au", "Au", "Au", "Au", "Au", "Au", "Au", "Au", "Au", "Au", "Au", "Au", "Au", "Au", "Au", "Au", "Au", "Au", "Au", "Au", "Au", "Au", "Au", "Au", "Au", "Au", "Au", "Au", "Au", "Au", "Au", "Au", "Au", "Au", "Au", "Au", "Au", "Au", "Au", "Au", "Au", "Au", "Au", "Au", "Au", "Au", "Au", "Au", "Au", "Au", "Au", "Au", "Au", "Au", "Au", "Au", "Au", "Au", "Au", "Au", "Au", "Au", "Au", "Au", "Au", "Au", "Au", "Au", "Au", "Au", "Au", "Au", "Au", "Au", "Au", "Au", "Au", "Au", "Au", "Au", "Au", "Au", "Au", "Au", "Au", "Au", "Au", "Au", "Au", "Au", "Au", "Au", "Au", "Au", "Au", "Au", "Au", "Au", "Au"], "cell": [[12.3729, 0.0, 0.0], [0.0, 12.3729, 0.0], [0.0, 0.0, 12.3729]], "positions": [[0.001142, 0.002503, 0.005775], [0.001142, 2.034649, 2.037921], [2.033287, 0.002503, 2.037921], [2.033287, 2.034649, 0.005775], [0.001142, 0.002503, 4.118156], [0.001142, 2.061045, 6.192225], [2.059683, 0.002503, 6.192225], [2.058964, 2.060326, 4.12131], [0.001142, 0.002503, 8.266294], [0.001142, 2.034649, 10.346529], [2.033287, 0.002503, 10.346529], [2.058964, 2.060326, 8.26314], [0.001142, 4.114884, 0.005775], [0.001142, 6.188953, 2.064316], [2.058964, 4.118038, 2.063598], [2.059683, 6.188953, 0.005775], [0.001142, 4.127385, 4.130657], [0.001142, 6.188953, 6.192225], [2.062208, 4.123797, 6.192225], [2.062208, 6.188953, 4.127069], [0.001142, 4.127385, 8.253793], [0.001142, 6.188953, 10.320134], [2.058964, 4.118038, 10.320853], [2.062208, 6.188953, 8.257381], [0.001142, 8.263022, 0.005775], [0.001142, 10.343257, 2.037921], [2.058964, 8.259868, 2.063598], [2.033287, 10.343257, 0.005775], [0.001142, 8.250521, 4.130657], [0.001142, 10.316862, 6.192225], [2.062208, 8.254109, 6.192225], [2.058964, 10.317581, 4.12131], [0.001142, 8.250521, 8.253793], [0.001142, 10.343257, 10.346529], [2.058964, 8.259868, 10.320853], [2.058964, 10.317581, 8.26314], [4.113523, 0.002503, 0.005775], [4.116677, 2.060326, 2.063598], [6.187592, 0.002503, 2.064316], [6.187592, 2.061045, 0.005775], [4.126024, 0.002503, 4.130657], [4.122435, 2.06357, 6.192225], [6.187592, 0.002503, 6.192225], [6.187592, 2.06357, 4.127069], [4.126024, 0.002503, 8.253793], [4.116677, 2.060326, 10.320853], [6.187592, 0.002503, 10.320134], [6.187592, 2.06357, 8.257381], [4.126024, 4.127385, 0.005775], [4.122435, 6.188953, 2.066842], [6.187592, 4.123797, 2.066842], [6.187592, 6.188953, 0.005775], [4.123046, 4.124408, 4.12768], [4.123827, 6.188953, 6.192225], [6.187592, 4.125189, 6.192225], [6.187592, 6.188953, 4.128461], [4.123046, 4.124408, 8.25677], [4.122435, 6.188953, 10.317609], [6.187592, 4.123797, 10.317609], [6.187592, 6.188953, 8.255989], [4.126024, 8.250521, 0.005775], [4.116677, 10.317581, 2.063598], [6.187592, 8.254109, 2.066842], [6.187592, 10.316862, 0.005775], [4.123046, 8.253498, 4.12768], [4.122435, 10.314337, 6.192225], [6.187592, 8.252717, 6.192225], [6.187592, 10.314337, 4.127069], [4.123046, 8.253498, 8.25677], [4.116677, 10.317581, 10.320853], [6.187592, 8.254109, 10.317609], [6.187592, 10.314337, 8.257381], [8.26166, 0.002503, 0.005775], [8.258506, 2.060326, 2.063598], [10.341896, 0.002503, 2.037921], [10.341896, 2.034649, 0.005775], [8.249159, 0.002503, 4.130657], [8.252748, 2.06357, 6.192225], [10.3155, 0.002503, 6.192225], [10.316219, 2.060326, 4.12131], [8.249159, 0.002503, 8.253793], [8.258506, 2.060326, 10.320853], [10.341896, 0.002503, 10.346529], [10.316219, 2.060326, 8.26314], [8.249159, 4.127385, 0.005775], [8.252748, 6.188953, 2.066842], [10.316219, 4.118038, 2.063598], [10.3155, 6.188953, 0.005775], [8.252137, 4.124408, 4.12768], [8.251356, 6.188953, 6.192225], [10.312975, 4.123797, 6.192225], [10.312975, 6.188953, 4.127069], [8.252137, 4.124408, 8.25677], [8.252748, 6.188953, 10.317609], [10.316219, 4.118038, 10.320853], [10.312975, 6.188953, 8.257381], [8.249159, 8.250521, 0.005775], [8.258506, 10.317581, 2.063598], [10.316219, 8.259868, 2.063598], [10.341896, 10.343257, 0.005775], [8.252137, 8.253498, 4.12768], [8.252748, 10.314337, 6.192225], [10.312975, 8.254109, 6.192225], [10.316219, 10.317581, 4.12131], [8.252137, 8.253498, 8.25677], [8.258506, 10.317581, 10.320853], [10.316219, 8.259868, 10.320853], [10.316219, 10.317581, 8.26314]]}, "relaxed_by_dft_angstrom": {"symbols": ["Li", "Au", "Au", "Au", "Au", "Au", "Au", "Au", "Au", "Au", "Au", "Au", "Au", "Au", "Au", "Au", "Au", "Au", "Au", "Au", "Au", "Au", "Au", "Au", "Au", "Au", "Au", "Au", "Au", "Au", "Au", "Au", "Au", "Au", "Au", "Au", "Au", "Au", "Au", "Au", "Au", "Au", "Au", "Au", "Au", "Au", "Au", "Au", "Au", "Au", "Au", "Au", "Au", "Au", "Au", "Au", "Au", "Au", "Au", "Au", "Au", "Au", "Au", "Au", "Au", "Au", "Au", "Au", "Au", "Au", "Au", "Au", "Au", "Au", "Au", "Au", "Au", "Au", "Au", "Au", "Au", "Au", "Au", "Au", "Au", "Au", "Au", "Au", "Au", "Au", "Au", "Au", "Au", "Au", "Au", "Au", "Au", "Au", "Au", "Au", "Au", "Au", "Au", "Au", "Au", "Au", "Au", "Au"], "cell": [[12.3729, 0.0, 0.0], [0.0, 12.3729, 0.0], [0.0, 0.0, 12.3729]], "positions": [[0.001142, 0.002503, 0.005775], [0.001142, 2.034649, 2.037921], [2.033287, 0.002503, 2.037921], [2.033287, 2.034649, 0.005775], [0.001142, 0.002503, 4.118156], [0.001142, 2.061044, 6.192225], [2.059683, 0.002503, 6.192225], [2.058964, 2.060326, 4.12131], [0.001142, 0.002503, 8.266294], [0.001142, 2.034649, 10.346529], [2.033287, 0.002503, 10.346529], [2.058964, 2.060326, 8.26314], [0.001142, 4.114884, 0.005775], [0.001142, 6.188953, 2.064316], [2.058964, 4.118038, 2.063598], [2.059683, 6.188953, 0.005775], [0.001142, 4.127385, 4.130657], [0.001142, 6.188953, 6.192225], [2.062208, 4.123797, 6.192225], [2.062208, 6.188953, 4.127069], [0.001142, 4.127385, 8.253793], [0.001142, 6.188953, 10.320134], [2.058964, 4.118038, 10.320853], [2.062208, 6.188953, 8.257381], [0.001142, 8.263022, 0.005775], [0.001142, 10.343257, 2.037921], [2.058964, 8.259868, 2.063598], [2.033287, 10.343257, 0.005775], [0.001142, 8.250521, 4.130657], [0.001142, 10.316862, 6.192225], [2.062208, 8.254109, 6.192225], [2.058964, 10.317581, 4.12131], [0.001142, 8.250521, 8.253793], [0.001142, 10.343257, 10.346529], [2.058964, 8.259868, 10.320853], [2.058964, 10.317581, 8.26314], [4.113523, 0.002503, 0.005775], [4.116677, 2.060326, 2.063598], [6.187592, 0.002503, 2.064316], [6.187592, 2.061044, 0.005775], [4.126024, 0.002503, 4.130657], [4.122436, 2.06357, 6.192225], [6.187592, 0.002503, 6.192225], [6.187592, 2.06357, 4.127069], [4.126024, 0.002503, 8.253793], [4.116677, 2.060326, 10.320853], [6.187592, 0.002503, 10.320134], [6.187592, 2.06357, 8.257381], [4.126024, 4.127385, 0.005775], [4.122436, 6.188953, 2.066842], [6.187592, 4.123797, 2.066842], [6.187592, 6.188953, 0.005775], [4.123046, 4.124408, 4.12768], [4.123828, 6.188953, 6.192225], [6.187592, 4.125189, 6.192225], [6.187592, 6.188953, 4.128461], [4.123046, 4.124408, 8.25677], [4.122436, 6.188953, 10.317609], [6.187592, 4.123797, 10.317609], [6.187592, 6.188953, 8.255989], [4.126024, 8.250521, 0.005775], [4.116677, 10.317581, 2.063598], [6.187592, 8.254109, 2.066842], [6.187592, 10.316862, 0.005775], [4.123046, 8.253498, 4.12768], [4.122436, 10.314337, 6.192225], [6.187592, 8.252717, 6.192225], [6.187592, 10.314337, 4.127069], [4.123046, 8.253498, 8.25677], [4.116677, 10.317581, 10.320853], [6.187592, 8.254109, 10.317609], [6.187592, 10.314337, 8.257381], [8.26166, 0.002503, 0.005775], [8.258506, 2.060326, 2.063598], [10.341896, 0.002503, 2.037921], [10.341896, 2.034649, 0.005775], [8.249159, 0.002503, 4.130657], [8.252748, 2.06357, 6.192225], [10.3155, 0.002503, 6.192225], [10.316219, 2.060326, 4.12131], [8.249159, 0.002503, 8.253793], [8.258506, 2.060326, 10.320853], [10.341896, 0.002503, 10.346529], [10.316219, 2.060326, 8.26314], [8.249159, 4.127385, 0.005775], [8.252748, 6.188953, 2.066842], [10.316219, 4.118038, 2.063598], [10.3155, 6.188953, 0.005775], [8.252137, 4.124408, 4.12768], [8.251356, 6.188953, 6.192225], [10.312975, 4.123797, 6.192225], [10.312975, 6.188953, 4.127069], [8.252137, 4.124408, 8.25677], [8.252748, 6.188953, 10.317609], [10.316219, 4.118038, 10.320853], [10.312975, 6.188953, 8.257381], [8.249159, 8.250521, 0.005775], [8.258506, 10.317581, 2.063598], [10.316219, 8.259868, 2.063598], [10.341896, 10.343257, 0.005775], [8.252137, 8.253498, 4.12768], [8.252748, 10.314337, 6.192225], [10.312975, 8.254109, 6.192225], [10.316219, 10.317581, 4.12131], [8.252137, 8.253498, 8.25677], [8.258506, 10.317581, 10.320853], [10.316219, 8.259868, 10.320853], [10.316219, 10.317581, 8.26314]]}}, {"cell": "close-packed stack, pure, with no fault", "dft_version": "0.2.0", "k_mesh": [15, 15, 5], "energy_eV": -315924.10330173257, "stress_GPa": [[-0.015, 0.0, -0.0], [0.0, -0.015, -0.0], [-0.0, -0.0, -0.097]], "total_site_moment_bohr_magnetons": 0.0, "start_made_by": "the ideal lattice", "start_angstrom": {"symbols": ["Au", "Au", "Au", "Au", "Au", "Au", "Au", "Au", "Au", "Au", "Au", "Au", "Au", "Au", "Au", "Au", "Au", "Au", "Au", "Au", "Au", "Au", "Au", "Au"], "cell": [[5.832217, -0.0, -0.0], [2.916108, 5.050848, -0.0], [0.0, -0.0, 14.285955]], "positions": [[0.0, 0.0, 0.0], [1.458054, 2.525424, -0.0], [2.916108, -0.0, -0.0], [4.374163, 2.525424, -0.0], [1.458054, 0.841808, 2.380993], [2.916108, 3.367232, 2.380993], [4.374163, 0.841808, 2.380993], [5.832217, 3.367232, 2.380993], [2.916108, 1.683616, 4.761985], [4.374163, 4.20904, 4.761985], [5.832217, 1.683616, 4.761985], [7.290271, 4.20904, 4.761985], [4.374163, 2.525424, 7.142978], [2.916108, -0.0, 7.142978], [1.458054, 2.525424, 7.142978], [-0.0, -0.0, 7.142978], [5.832217, 3.367232, 9.52397], [4.374163, 0.841808, 9.52397], [2.916108, 3.367232, 9.52397], [1.458054, 0.841808, 9.52397], [7.290271, 4.20904, 11.904963], [5.832217, 1.683616, 11.904963], [4.374163, 4.20904, 11.904963], [2.916108, 1.683616, 11.904963]]}, "relaxed_by_dft_angstrom": {"symbols": ["Au", "Au", "Au", "Au", "Au", "Au", "Au", "Au", "Au", "Au", "Au", "Au", "Au", "Au", "Au", "Au", "Au", "Au", "Au", "Au", "Au", "Au", "Au", "Au"], "cell": [[5.832217, 0.0, 0.0], [2.916108, 5.050848, 0.0], [0.0, 0.0, 14.285955]], "positions": [[0.0, 0.0, 0.0], [1.458054, 2.525424, 0.0], [2.916109, 0.0, 0.0], [4.374163, 2.525424, 0.0], [1.458054, 0.841808, 2.380993], [2.916108, 3.367232, 2.380993], [4.374163, 0.841808, 2.380993], [5.832217, 3.367232, 2.380993], [2.916108, 1.683616, 4.761985], [4.374162, 4.20904, 4.761985], [5.832217, 1.683616, 4.761985], [7.290271, 4.20904, 4.761985], [4.374163, 2.525424, 7.142978], [2.916109, 0.0, 7.142978], [1.458054, 2.525424, 7.142978], [0.0, 0.0, 7.142978], [5.832217, 3.367232, 9.52397], [4.374163, 0.841808, 9.52397], [2.916108, 3.367232, 9.52397], [1.458054, 0.841808, 9.52397], [7.290271, 4.20904, 11.904963], [5.832217, 1.683616, 11.904963], [4.374162, 4.20904, 11.904963], [2.916108, 1.683616, 11.904963]]}}, {"cell": "close-packed stack, pure, with a fault", "dft_version": "0.2.0", "k_mesh": [15, 15, 5], "energy_eV": -315924.04367956345, "stress_GPa": [[0.1428, 0.0055, 0.0061], [0.0055, 0.1492, -0.0035], [0.0061, -0.0035, -0.6227]], "total_site_moment_bohr_magnetons": 0.0, "start_made_by": "the ideal lattice", "start_angstrom": {"symbols": ["Au", "Au", "Au", "Au", "Au", "Au", "Au", "Au", "Au", "Au", "Au", "Au", "Au", "Au", "Au", "Au", "Au", "Au", "Au", "Au", "Au", "Au", "Au", "Au"], "cell": [[5.832217, -0.0, -0.0], [2.916108, 5.050848, -0.0], [-1.458054, 0.841808, 14.285955]], "positions": [[0.0, 0.0, 0.0], [1.458054, 2.525424, -0.0], [2.916108, -0.0, -0.0], [4.374163, 2.525424, -0.0], [1.458054, 0.841808, 2.380993], [2.916108, 3.367232, 2.380993], [4.374163, 0.841808, 2.380993], [5.832217, 3.367232, 2.380993], [2.916108, 1.683616, 4.761985], [4.374163, 4.20904, 4.761985], [5.832217, 1.683616, 4.761985], [7.290271, 4.20904, 4.761985], [4.374163, 2.525424, 7.142978], [5.832217, 5.050848, 7.142978], [1.458054, 2.525424, 7.142978], [2.916108, 5.050848, 7.142978], [5.832217, 3.367232, 9.52397], [4.374163, 0.841808, 9.52397], [2.916108, 3.367232, 9.52397], [1.458054, 0.841808, 9.52397], [1.458054, 4.20904, 11.904963], [0.0, 1.683616, 11.904963], [4.374163, 4.20904, 11.904963], [2.916108, 1.683616, 11.904963]]}, "relaxed_by_dft_angstrom": {"symbols": ["Au", "Au", "Au", "Au", "Au", "Au", "Au", "Au", "Au", "Au", "Au", "Au", "Au", "Au", "Au", "Au", "Au", "Au", "Au", "Au", "Au", "Au", "Au", "Au"], "cell": [[5.832217, 0.0, 0.0], [2.916108, 5.050848, 0.0], [-1.458054, 0.841808, 14.285955]], "positions": [[-7.6e-05, 4.4e-05, 0.008715], [1.457978, 2.525468, 0.008715], [2.916033, 4.4e-05, 0.008715], [4.374087, 2.525468, 0.008715], [1.45807, 0.841799, 2.394103], [2.916124, 3.367223, 2.394103], [4.374178, 0.841799, 2.394103], [5.832232, 3.367223, 2.394103], [2.916099, 1.683621, 4.766628], [4.374153, 4.209045, 4.766628], [5.832208, 1.683621, 4.766628], [7.290262, 4.209045, 4.766628], [4.374172, 2.525419, 7.138335], [5.832226, 5.050843, 7.138335], [1.458063, 2.525419, 7.138335], [2.916117, 5.050843, 7.138335], [5.832201, 3.367241, 9.51086], [4.374147, 0.841817, 9.51086], [2.916093, 3.367241, 9.51086], [1.458039, 0.841817, 9.51086], [1.45813, 4.208996, 11.896248], [7.6e-05, 1.683572, 11.896248], [4.374238, 4.208996, 11.896248], [2.916184, 1.683572, 11.896248]]}}, {"cell": "close-packed stack, one Li, with no fault", "k_mesh": [15, 15, 5], "energy_eV": -302967.118195678, "stress_GPa": [[0.1135, -0.0, 0.0], [-0.0, 0.1135, -0.0], [0.0, -0.0, -0.2446]], "total_site_moment_bohr_magnetons": 0.0, "start_made_by": "the ideal lattice", "start_angstrom": {"symbols": ["Li", "Au", "Au", "Au", "Au", "Au", "Au", "Au", "Au", "Au", "Au", "Au", "Au", "Au", "Au", "Au", "Au", "Au", "Au", "Au", "Au", "Au", "Au", "Au"], "cell": [[5.815246, 0.0, 0.0], [2.907623, 5.036151, 0.0], [0.0, 0.0, 14.244386]], "positions": [[0.0, 0.0, 0.0], [1.453812, 2.518075, 0.0], [2.907623, 0.0, 0.0], [4.361435, 2.518075, 0.0], [1.453812, 0.839358, 2.374064], [2.907623, 3.357434, 2.374064], [4.361435, 0.839358, 2.374064], [5.815246, 3.357434, 2.374064], [2.907623, 1.678717, 4.748129], [4.361435, 4.196792, 4.748129], [5.815246, 1.678717, 4.748129], [7.269058, 4.196792, 4.748129], [4.361435, 2.518075, 7.122193], [2.907623, 0.0, 7.122193], [1.453812, 2.518075, 7.122193], [-0.0, 0.0, 7.122193], [5.815246, 3.357434, 9.496257], [4.361435, 0.839358, 9.496257], [2.907623, 3.357434, 9.496257], [1.453812, 0.839358, 9.496257], [7.269058, 4.196792, 11.870322], [5.815246, 1.678717, 11.870322], [4.361435, 4.196792, 11.870322], [2.907623, 1.678717, 11.870322]]}, "relaxed_by_dft_angstrom": {"symbols": ["Li", "Au", "Au", "Au", "Au", "Au", "Au", "Au", "Au", "Au", "Au", "Au", "Au", "Au", "Au", "Au", "Au", "Au", "Au", "Au", "Au", "Au", "Au", "Au"], "cell": [[5.815246, 0.0, 0.0], [2.907623, 5.036151, 0.0], [0.0, 0.0, 14.244386]], "positions": [[0.0, -0.0, 0.0], [1.453812, 2.518075, -0.0], [2.907623, -0.0, 0.0], [4.361435, 2.518075, 0.0], [1.439978, 0.831371, 2.323445], [2.907623, 3.373408, 2.323445], [4.375269, 0.831371, 2.323445], [5.815246, 3.357434, 2.35281], [2.907623, 1.678717, 4.749382], [4.359767, 4.197755, 4.727897], [5.815246, 1.67679, 4.727897], [7.270726, 4.197755, 4.727897], [4.361435, 2.518075, 7.122193], [2.907623, -0.0, 7.122193], [1.453812, 2.518075, 7.122193], [0.0, -0.0, 7.122193], [5.815246, 3.357434, 9.495004], [4.363103, 0.838395, 9.516489], [2.907623, 3.35936, 9.516489], [1.452144, 0.838395, 9.516489], [7.282892, 4.204779, 11.920941], [5.815246, 1.662742, 11.920941], [4.347601, 4.204779, 11.920941], [2.907623, 1.678717, 11.891576]]}}, {"cell": "close-packed stack, one Li in layer 1 from a fault", "k_mesh": [15, 15, 5], "energy_eV": -302967.04464943643, "stress_GPa": [[0.2078, 0.007, 0.0142], [0.007, 0.2159, -0.0082], [0.0142, -0.0082, -0.7242]], "total_site_moment_bohr_magnetons": 0.0, "start_made_by": "the ideal lattice", "start_angstrom": {"symbols": ["Li", "Au", "Au", "Au", "Au", "Au", "Au", "Au", "Au", "Au", "Au", "Au", "Au", "Au", "Au", "Au", "Au", "Au", "Au", "Au", "Au", "Au", "Au", "Au"], "cell": [[5.815246, 0.0, 0.0], [2.907623, 5.036151, 0.0], [-1.453812, 0.839358, 14.244386]], "positions": [[0.0, 0.0, 0.0], [1.453812, 2.518075, 0.0], [2.907623, 0.0, 0.0], [4.361435, 2.518075, 0.0], [1.453812, 0.839358, 2.374064], [2.907623, 3.357434, 2.374064], [4.361435, 0.839358, 2.374064], [5.815246, 3.357434, 2.374064], [2.907623, 1.678717, 4.748129], [4.361435, 4.196792, 4.748129], [5.815246, 1.678717, 4.748129], [7.269058, 4.196792, 4.748129], [4.361435, 2.518075, 7.122193], [5.815246, 5.036151, 7.122193], [1.453812, 2.518075, 7.122193], [2.907623, 5.036151, 7.122193], [5.815246, 3.357434, 9.496257], [4.361435, 0.839358, 9.496257], [2.907623, 3.357434, 9.496257], [1.453812, 0.839358, 9.496257], [1.453812, 4.196792, 11.870322], [0.0, 1.678717, 11.870322], [4.361435, 4.196792, 11.870322], [2.907623, 1.678717, 11.870322]]}, "relaxed_by_dft_angstrom": {"symbols": ["Li", "Au", "Au", "Au", "Au", "Au", "Au", "Au", "Au", "Au", "Au", "Au", "Au", "Au", "Au", "Au", "Au", "Au", "Au", "Au", "Au", "Au", "Au", "Au"], "cell": [[5.815246, 0.0, 0.0], [2.907623, 5.036151, 0.0], [-1.453812, 0.839358, 14.244386]], "positions": [[0.000267, -0.000154, 0.000168], [1.45363, 2.518181, 0.009145], [2.90849, -0.000764, 0.007109], [4.36253, 2.517707, 0.007109], [1.438595, 0.829642, 2.335814], [2.90843, 3.37547, 2.335814], [4.376494, 0.830664, 2.336765], [5.814365, 3.357943, 2.358297], [2.906675, 1.679264, 4.752962], [4.360817, 4.197149, 4.734836], [5.81617, 1.678857, 4.730297], [7.269398, 4.195922, 4.730297], [4.363751, 2.517286, 7.119902], [5.817087, 5.034539, 7.119902], [1.451603, 2.51935, 7.125253], [2.905725, 5.037247, 7.111035], [5.816529, 3.356693, 9.501175], [4.361595, 0.839266, 9.508393], [2.906096, 3.357265, 9.497066], [1.453194, 0.840765, 9.497066], [1.45361, 4.212307, 11.916404], [-0.013537, 1.671133, 11.916404], [4.360983, 4.197053, 11.877647], [2.920952, 1.671021, 11.915005]]}}, {"cell": "close-packed stack, one Li in layer 2 from a fault", "k_mesh": [15, 15, 5], "energy_eV": -302967.06100006157, "stress_GPa": [[0.2547, 0.0082, 0.012], [0.0082, 0.2641, -0.0069], [0.012, -0.0069, -0.7101]], "total_site_moment_bohr_magnetons": 0.0, "start_made_by": "the ideal lattice", "start_angstrom": {"symbols": ["Au", "Au", "Au", "Au", "Li", "Au", "Au", "Au", "Au", "Au", "Au", "Au", "Au", "Au", "Au", "Au", "Au", "Au", "Au", "Au", "Au", "Au", "Au", "Au"], "cell": [[5.815246, 0.0, 0.0], [2.907623, 5.036151, 0.0], [-1.453812, 0.839358, 14.244386]], "positions": [[0.0, 0.0, 0.0], [1.453812, 2.518075, 0.0], [2.907623, 0.0, 0.0], [4.361435, 2.518075, 0.0], [1.453812, 0.839358, 2.374064], [2.907623, 3.357434, 2.374064], [4.361435, 0.839358, 2.374064], [5.815246, 3.357434, 2.374064], [2.907623, 1.678717, 4.748129], [4.361435, 4.196792, 4.748129], [5.815246, 1.678717, 4.748129], [7.269058, 4.196792, 4.748129], [4.361435, 2.518075, 7.122193], [5.815246, 5.036151, 7.122193], [1.453812, 2.518075, 7.122193], [2.907623, 5.036151, 7.122193], [5.815246, 3.357434, 9.496257], [4.361435, 0.839358, 9.496257], [2.907623, 3.357434, 9.496257], [1.453812, 0.839358, 9.496257], [1.453812, 4.196792, 11.870322], [0.0, 1.678717, 11.870322], [4.361435, 4.196792, 11.870322], [2.907623, 1.678717, 11.870322]]}, "relaxed_by_dft_angstrom": {"symbols": ["Au", "Au", "Au", "Au", "Li", "Au", "Au", "Au", "Au", "Au", "Au", "Au", "Au", "Au", "Au", "Au", "Au", "Au", "Au", "Au", "Au", "Au", "Au", "Au"], "cell": [[5.815246, 0.0, 0.0], [2.907623, 5.036151, 0.0], [-1.453812, 0.839358, 14.244386]], "positions": [[0.013222, 0.007505, 0.064247], [1.453924, 2.502873, 0.064247], [2.895706, 0.00688, 0.06225], [4.36214, 2.517668, 0.015151], [1.454001, 0.839249, 2.378378], [2.908839, 3.356732, 2.384869], [4.361007, 0.840809, 2.384232], [5.813776, 3.357079, 2.384232], [2.893215, 1.670156, 4.701118], [4.361644, 4.21355, 4.701118], [5.828967, 1.670795, 4.700157], [7.268436, 4.197151, 4.731488], [4.3621, 2.517691, 7.122316], [5.813543, 5.037134, 7.101944], [1.453584, 2.515721, 7.095838], [2.909548, 5.037525, 7.095838], [5.81826, 3.356756, 9.489589], [4.363528, 0.837087, 9.489589], [2.90444, 3.359271, 9.480753], [1.451331, 0.84079, 9.483009], [1.452089, 4.197787, 11.877794], [-0.000359, 1.678924, 11.892262], [4.362891, 4.19764, 11.871719], [2.907617, 1.677031, 11.871719]]}}, {"cell": "close-packed stack, one Li in layer 3 from a fault", "k_mesh": [15, 15, 5], "energy_eV": -302967.0632317558, "stress_GPa": [[0.2738, 0.0072, 0.0151], [0.0072, 0.2822, -0.0087], [0.0151, -0.0087, -0.7137]], "total_site_moment_bohr_magnetons": 0.0, "start_made_by": "the ideal lattice", "start_angstrom": {"symbols": ["Au", "Au", "Au", "Au", "Au", "Au", "Au", "Au", "Li", "Au", "Au", "Au", "Au", "Au", "Au", "Au", "Au", "Au", "Au", "Au", "Au", "Au", "Au", "Au"], "cell": [[5.815246, 0.0, 0.0], [2.907623, 5.036151, 0.0], [-1.453812, 0.839358, 14.244386]], "positions": [[0.0, 0.0, 0.0], [1.453812, 2.518075, 0.0], [2.907623, 0.0, 0.0], [4.361435, 2.518075, 0.0], [1.453812, 0.839358, 2.374064], [2.907623, 3.357434, 2.374064], [4.361435, 0.839358, 2.374064], [5.815246, 3.357434, 2.374064], [2.907623, 1.678717, 4.748129], [4.361435, 4.196792, 4.748129], [5.815246, 1.678717, 4.748129], [7.269058, 4.196792, 4.748129], [4.361435, 2.518075, 7.122193], [5.815246, 5.036151, 7.122193], [1.453812, 2.518075, 7.122193], [2.907623, 5.036151, 7.122193], [5.815246, 3.357434, 9.496257], [4.361435, 0.839358, 9.496257], [2.907623, 3.357434, 9.496257], [1.453812, 0.839358, 9.496257], [1.453812, 4.196792, 11.870322], [0.0, 1.678717, 11.870322], [4.361435, 4.196792, 11.870322], [2.907623, 1.678717, 11.870322]]}, "relaxed_by_dft_angstrom": {"symbols": ["Au", "Au", "Au", "Au", "Au", "Au", "Au", "Au", "Li", "Au", "Au", "Au", "Au", "Au", "Au", "Au", "Au", "Au", "Au", "Au", "Au", "Au", "Au", "Au"], "cell": [[5.815246, 0.0, 0.0], [2.907623, 5.036151, 0.0], [-1.453812, 0.839358, 14.244386]], "positions": [[-0.000283, 0.000164, 0.003704], [1.456772, 2.516367, 0.027199], [2.908551, 0.002754, 0.030116], [4.359514, 2.515895, 0.030116], [1.468075, 0.847426, 2.435357], [2.907769, 3.341048, 2.435357], [4.348219, 0.846988, 2.435426], [5.815745, 3.357146, 2.405588], [2.907528, 1.678772, 4.750549], [4.361326, 4.196855, 4.75172], [5.815113, 1.67861, 4.751753], [7.269084, 4.196961, 4.751753], [4.34725, 2.509841, 7.068051], [5.815285, 5.052552, 7.068051], [1.467137, 2.510382, 7.067873], [2.907175, 5.03641, 7.098381], [5.813998, 3.358154, 9.489265], [4.359301, 0.84059, 9.466891], [2.908214, 3.355966, 9.462954], [1.455378, 0.839581, 9.462954], [1.456731, 4.195213, 11.86196], [0.002827, 1.676977, 11.86196], [4.358324, 4.198588, 11.870776], [2.904418, 1.680567, 11.856108]]}}], "run_times": ["r²SCAN equation of state in the DFT code (1 atoms): 14 s on 16 vCPUs (Intel Xeon).", "vibrations with the learned potential PET-OMat (108 atoms): 68 s on 16 vCPUs (Intel Xeon).", "search for sites, and vibrations, with the learned potential PET-OMat (108 atoms): 92 s on 16 vCPUs (AMD EPYC).", "r²SCAN relaxation, 4 runs (24 to 108 atoms): 36 to 386 s each on 16 vCPUs (AMD EPYC, Intel Xeon).", "r²SCAN relaxation, 4 runs (24 atoms): 57 to 567 s each on 60 vCPUs (AMD EPYC, Intel Xeon).", "search for states of lower symmetry with the learned potential PET-OMat (24 atoms): 14 s on 16 vCPUs (Intel Xeon)."]}